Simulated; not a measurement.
{"formula": "Cs2CoF6", "space_group": "Fm-3m", "property": "surface energy and band edges", "of": {"face": "(1 1 1)", "termination": "Cs, with 3 F at 0.25 Å beneath it as cut"}, "method": {"name": "r²SCAN+U (U = 2.3 eV on Co) on a slab, with HSE06 for the band edges that are marked so", "program": "dft", "known_error": "Magnets with a gap are untested, and on ten faces of other crystals ionisation energies were on average 0.8 eV too low in r²SCAN and 0.4 eV off in HSE06, and up to 1.7 and 1.1 too low. No slab in those tests had a U."}, "notes": ["Those differ slightly, which adds to the error of any difference between the runs, and can by itself fail a check.", "The slab was started in the crystal's magnetic order, and no other was tried at the face.", "The moments are sizes, for each element's outermost atoms, however deep those lie. Each is within a sphere whose radius is about 0.4 of its atom's shortest bond, so a change in that bond at the face changes the value by that alone.", "The cut breaks 17.5 Cs–F (3.17 to 3.18 Å) bonds per nm², for the two new faces together.", "In the slab's middle, the orbitals that have a U started from the crystal's own filling. Near its faces they went on from a thinner slab's, which had started from that too. The free atoms were slightly shaken. The outer ions' other fillings weren't searched, and one may lie lower.", "The slab is bare and stoichiometric. A learned potential (PET-OMat) chose its cut and starting positions, from which r²SCAN+U relaxed it, with its middle held. A reconstruction may have been missed.", "The remaining notes are on the crystal's structure and ground state.", "In our tests on five chlorides and bromides, the gap in r²SCAN with a U was up to 1.5 eV too narrow. We have tested no fluoride, whose gap may be several eV too narrow.", "r²SCAN+U can choose the wrong magnetic order, or give one to a crystal that really has none."], "caution": "Some of these results are doubtful; see the notes after them.", "values": {"surface_energy_J_per_m2": 0.13, "ionisation_energy_eV": 7.49, "electron_affinity_eV": 5.23, "ionisation_energy_hse06_eV": 8.68, "electron_affinity_hse06_eV": 4.86, "gap_at_face_eV": 2.26, "tensile_surface_stress_averaged_over_directions_N_per_m": 0.3, "outer_atoms_move_out_from_slab_middle_A": {"Cs": -0.09}, "moment_within_spheres_of_topmost_atoms_μB": {"Co": 0.91}, "their_moment_within_spheres_in_the_crystal_μB": {"Co": 0.91}}, "structure": {"cell": {"a": 8.906}, "sites": [["Cs", "8c", 0.25, 0.25, 0.25], ["Co", "4a", 0, 0, 0], ["F", "24e", 0.2012, 0, 0]], "relaxed_in": "r²SCAN+U (U = 2.3 eV on Co)", "starting_structure": "a measured one from the Crystallography Open Database", "slab": {"atoms": 27, "thickness_A": 15.4, "surface_cell": {"a": 6.29, "b": 6.29, "gamma": 60.2}}}, "ground_state": {"method": "r²SCAN+U", "program": "dft", "energy_above_hull_meV_per_atom": 0, "magnetic_order": "ferromagnetic", "kind_of_order_is_decided_in_this_method": false}, "notes_on_the_results": {"notes": ["The face is weakly bound and r²SCAN+U lacks long-range dispersion forces, so its surface energy may be too low.", "In HSE06 the crystal and the slab may have their open shells in different states, so its band edges are less sure.", "The remaining notes are on the crystal's structure and ground state.", "The magnetic order is undecided, since the lowest states are too close to rank with confidence.", "The gap depends on the order: in r²SCAN+U and on the same k-points, another state, with opposed spins and no net moment, has a gap that is 0.06 eV wider."]}, "run_times": {"this_property": ["The learned potential PET-OMat, first guess at the structure, which DFT may not use (9 atoms): 9 s on 4 vCPUs (AMD EPYC).", "The learned potential PET-OMat, screening and relaxations of candidate slabs, 3 runs (at most 96 atoms): from 37 s (1 face) to 2.1 min (9 faces) on 16 vCPUs, summing to 4.6 min.", "r²SCAN+U relaxation in a fixed cell, 9 runs (spin-polarised): from 18 s (9 atoms, 96 k-points, 5 steps) to 3.6 min (72 atoms, 6 k-points, cell with vacuum, 6 steps) on 16 vCPUs (AMD EPYC), summing to 11 min.", "r²SCAN+U single point, 4 runs (spin-polarised): from 18 s (9 atoms, 80 k-points) to 29 s (9 atoms, 96 k-points) on 4 vCPUs (AMD EPYC), summing to 99 s.", "r²SCAN+U single point, 8 runs (spin-polarised, cell with vacuum): from 21 s (18 atoms, 16 k-points) to 1.7 min (72 atoms, 8 k-points) on 16 vCPUs (AMD EPYC), summing to 6.8 min.", "r²SCAN+U single point with band energies, 3 runs (spin-polarised, cell with vacuum): from 60 s (27 atoms, 16 k-points, bands at 20 k-points) to 3.9 min (72 atoms, 8 k-points, bands at 17 k-points) on 16 vCPUs (AMD EPYC), summing to 7.5 min.", "r²SCAN+U single point with band energies (9 atoms, 50 k-points, bands at 1 k-point, spin-polarised): 10 s on 4 vCPUs (AMD EPYC).", "HSE06 single point, 2 runs (spin-polarised): 56 s (9 atoms, 50 k-points) and 6.5 min (18 atoms, 4 k-points, cell with vacuum) on 16 vCPUs (AMD EPYC).", "PBEsol+U single point (9 atoms, 16 k-points, spin-polarised): 4 s on 4 vCPUs (AMD EPYC).", "PBEsol+U search for the lowest filling of the orbitals (9 atoms, 16 k-points, spin-polarised, light settings): 31 s on 4 vCPUs (AMD EPYC).", "PBEsol+U single point, 5 runs (9 atoms, 16 k-points, spin-polarised): 5 to 6 s each on 4 vCPUs (AMD EPYC), summing to 28 s.", "HSE06 single point (9 atoms, 50 k-points, spin-polarised): 35 s on 16 vCPUs (AMD EPYC).", "HSE06 single point, with its SCF unconverged, 5 runs (spin-polarised, cell with vacuum): from 54 s (18 atoms, 4 k-points) to 8.1 min (36 atoms, 4 k-points) on 16 vCPUs (AMD EPYC), summing to 26 min.", "Together these used 17 vCPU-hours.", "These runs were for 3 cuts of its faces together."]}}